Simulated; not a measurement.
{"formula": "LiBiP2Se6", "space_group": "R-3", "property": "orbital make-up of the electronic states", "method": {"name": "r²SCAN+rVV10, with Löwdin's projections of the states", "program": "our DFT code", "known_error": "In our tests on 61 crystals, our DFT code and VASP agreed within 0.05 eV on a centre and 1 point on a share nine times in ten, but another choice of orbitals often changes a share by 10 to 60% of itself, and typically moves a centre by 0.1 eV, or by 0.3 for an early metal's d and 0.7 for a metal's p."}, "notes": ["Our DFT code projects the states on free atoms' orbitals, made orthogonal by Löwdin's method, and our own script averages over energy, so counts and shares are approximate.", "A shell's centre is the mean energy of the middle 80% of its filled states, over all its element's atoms, and its marks are the means around their 10% and 90% points. Its count includes its share of the bonds, so a formally empty shell has one too.", "Energies are from the valence-band top, and states are counted down to −17 eV. A shell may have gaps between its marks, so its centre is a mean and needn't be a level. Weight in a distant band can pull a mark far out, and the centre too.", "The shares of the highest filled and the lowest empty state are means over any states that are degenerate with them. Those within 0.3 eV can differ, since a flatter band nearby can outweigh that state.", "The rest of the states lies in shells that aren't named, such as most elements' outer s, or in no orbital, as between the atoms. Most metals' empty p shells aren't projected on, so their neighbours' counts and shares take in part of that weight.", "These states are calculated without spin–orbit coupling, which would split Bi 6p and Se 4p.", "The remaining notes are on the crystal's structure and ground state.", "Without spin–orbit coupling, the gap in r²SCAN+rVV10 of a compound of Pb, Bi or Po can be far wider than the real one, as it is in PbTe and Bi₂Te₃.", "With spin–orbit coupling a gap in r²SCAN+rVV10 is usually too narrow, so it needn't be nearer the real one than the gap without."], "values": {"filled_shells": {"Bi 6s": {"electrons_per_atom": 2.0, "centre_eV": -10.22, "lower_mark_eV": -13.1, "upper_mark_eV": -3.5}, "Bi 6p": {"electrons_per_atom": 2.3, "centre_eV": null, "lower_mark_eV": null, "upper_mark_eV": -2.0}, "P 3p": {"electrons_per_atom": 3.0, "centre_eV": null, "lower_mark_eV": null, "upper_mark_eV": -3.0}, "Se 4p": {"electrons_per_atom": 4.5, "centre_eV": -2.39, "lower_mark_eV": -6.0, "upper_mark_eV": -0.6}}, "shares_within_0.3_eV_of_the_valence_band_top_percent": {"Se 4p": 87, "Bi 6s": 8, "P 3p": 1, "Bi 6p": 1, "the rest": 4}, "shares_within_0.3_eV_of_the_conduction_band_bottom_percent": {"Se 4p": 42, "Bi 6p": 28, "P 3p": 9, "the rest": 20}, "shares_of_the_highest_filled_state_percent": {"Se 4p": 86, "Bi 6s": 9, "P 3p": 1, "the rest": 5}, "shares_of_the_lowest_empty_state_percent": {"Se 4p": 38, "Bi 6p": 30, "P 3p": 1, "the rest": 31}}, "structure": {"cell": {"a": 6.599, "c": 40.314}, "sites": [["Li", "6c", 0, 0, 0.0852], ["Bi", "6c", 0, 0, 0.415], ["P", "6c", 0, 0, 0.2226], ["P", "6c", 0, 0, 0.2783], ["Se", "18f", -0.0016, 0.3676, 0.3729], ["Se", "18f", 0.0097, 0.6542, 0.4603]], "relaxed_in": "r²SCAN+rVV10", "starting_structure": "a guess, made by putting other elements into another crystal's structure, and relaxing or resizing it with learned potentials"}, "ground_state": {"method": "r²SCAN+rVV10", "program": "our DFT code", "energy_above_hull_meV_per_atom": 0, "magnetic_order": "none"}, "notes_on_the_results": {"notes": ["Part of Bi 6p lies far down, among the s bands, which pull its lower mark down to −10.1 eV, and can pull its centre too, which comes out at −3.69 eV, so neither is given as a value.", "Part of P 3p lies far down, among the s bands, which pull its lower mark down to −13.2 eV, and can pull its centre too, which comes out at −6.57 eV, so neither is given as a value."]}, "run_times": {"this_property": ["Our DFT code, r²SCAN+rVV10 single point with density of states (20 atoms, 5×5×5 k-mesh, 10×10×10 k-mesh for the density of states): 2.7 min on 16 vCPUs (Intel Xeon)."]}}